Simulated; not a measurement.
{"formula": "NiCuSn2", "space_group": "Pmma", "property": "Bader charges", "method": {"name": "r²SCAN, with Bader's analysis of the density", "program": "our DFT code", "known_error": "In our tests on over 100 crystals, our DFT code's and VASP's mean charges of an element differed by 0.01 e in the median, and by about 0.3 e at most, in perchlorates, where our DFT code's match a calculation with all the electrons."}, "notes": ["A Bader charge is not an oxidation state: in a salt it's usually smaller, and in an alloy it also counts how the atoms share the space.", "Our own script averages the atoms' charges, and gives any maximum of the density on a bond between two like atoms of a non-metal or metalloid to those atoms.", "Electrons between the atoms, as in an electride, count as an atom's unless the density has a maximum there.", "The values leave out spin–orbit coupling.", "The remaining notes are on the crystal's structure and ground state.", "r²SCAN puts grey tin, the reference for Sn, about 0.1 eV per atom too far below white tin, the metal (against the real difference in Mehl et al., arXiv:2010.07168). So a metal's formation energy can be about 0.1 eV too high for each Sn atom, as our fit to measured intermetallics also finds, with a wide scatter. That changes its energy above the hull only where elemental Sn is a competing phase."], "caution": "The crystal's structure or ground state is in some doubt; see the notes after the results.", "values": {"mean_charges_e": {"Ni": -0.43, "Cu": -0.11, "Sn": 0.27}, "mean_basin_volumes_Å3": {"Ni": 13.5, "Cu": 12.8, "Sn": 23.1}}, "structure": {"cell": {"a": 5.024, "b": 3.993, "c": 7.237}, "sites": [["Ni", "2e", 0.25, 0, 0.1535], ["Cu", "2b", 0, 0.5, 0], ["Sn", "2e", 0.25, 0, 0.7909], ["Sn", "2f", 0.25, 0.5, 0.3749]], "relaxed_in": "r²SCAN", "starting_structure": "a calculated one from the Alexandria database"}, "ground_state": {"method": "r²SCAN", "program": "our DFT code", "energy_above_hull_meV_per_atom": 97, "magnetic_order": "none"}, "notes_on_the_results": {"notes": ["The remaining notes are on the crystal's structure and ground state.", "Another structure of this formula, one built by analogy with a form of NiAuSn₂, in space group P-3m1, lies 86 meV per atom below the crystal."]}, "run_times": {"this_property": ["Our DFT code, r²SCAN single point with Bader charges (8 atoms, 630 k-points): 54 s on 4 vCPUs (Intel Xeon)."]}}